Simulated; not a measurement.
{"formula": "Ge4Se3S", "space_group": "P-1", "property": "Seebeck coefficient against doping and temperature", "of": {"carriers": "holes"}, "method": {"name": "Boltzmann equation at a constant relaxation time, on r²SCAN's bands with spin–orbit coupling and without rVV10", "program": "The DFT code and BoltzTraP2 26.3.1", "known_error": "In our only tests with gaps over 1 eV in r²SCAN, on three oxides and TiCoSb, whose gaps reach 2.2 eV, it fell short of all 14 measured coefficients, typically by a third. Our checks add no k-points between the lines that a note describes, so a value can occasionally be off by several times what they show, above all where many bands cross near an edge, as in a supercell."}, "notes": ["Each mass is that of one parabolic band with as many holes and the same conductivity or Seebeck coefficient. Those are of the holes alone, and count the undoped crystal's own among them.", "The values without an axis are for grains of all orientations side by side. In so low a symmetry the axes are the conductivity's principal ones, which are found anew at each doping and temperature.", "While one sign of carrier conducts, the coefficient depends on how the relaxation time changes with energy, and not on its length. The second set of values has scattering in proportion to the density of states, which in doped crystals missed measurements by more, nearly always falling short, and sometimes had the wrong sign.", "Doping only moves the Fermi level in the static crystal's bands, which is crude at 10²¹ per cm³. Phonon drag and polarons are left out, and whether the crystal can be so doped or so heated isn't calculated.", "The remaining notes are on the crystal's structure and ground state.", "The gap in r²SCAN+rVV10 is typically 20 to 30% too narrow, by our tests."], "caution": "Some of these results are doubtful; see the notes after them.", "values": {"net_doping_per_cm3": [1e+18, 1e+19, 1e+20, 1e+21], "seebeck_coefficient_microvolt_per_K": {"300 K": [528, 332, 161, 57], "600 K": [648, 450, 262, 108], "900 K": [620, 512, 318, 143]}, "seebeck_coefficient_with_scattering_by_density_of_states_microvolt_per_K": {"300 K": [473, 277, 100, 29], "600 K": [564, 366, 178, 61], "900 K": [506, 428, 238, 90]}, "seebeck_coefficient_by_axis_microvolt_per_K": {"best conducting": {"300 K": [515, 319, 145, 50], "600 K": [625, 428, 240, 94], "900 K": [563, 490, 298, 132]}, "second": {"300 K": [544, 349, 179, 83], "600 K": [655, 457, 264, 133], "900 K": [697, 547, 352, 161]}, "third": {"300 K": [545, 349, 175, 37], "600 K": [684, 487, 297, 95], "900 K": [630, 509, 313, 134]}}, "conductivity_over_relaxation_time_1e18_per_ohm_m_s": {"300 K": [0.028, 0.28, 2.9, 28], "600 K": [0.029, 0.29, 2.9, 27], "900 K": [0.03, 0.28, 2.8, 26]}, "conductivity_over_relaxation_time_by_axis_1e18_per_ohm_m_s": {"best conducting": {"300 K": [0.047, 0.47, 4.5, 34], "600 K": [0.041, 0.41, 4.0, 31], "900 K": [0.039, 0.36, 3.5, 29]}, "second": {"300 K": [0.02, 0.2, 2.2, 28], "600 K": [0.023, 0.23, 2.4, 28], "900 K": [0.026, 0.25, 2.5, 28]}, "third": {"300 K": [0.017, 0.17, 1.9, 24], "600 K": [0.021, 0.22, 2.3, 22], "900 K": [0.024, 0.23, 2.3, 20]}}, "undoped_seebeck_coefficient_microvolt_per_K": {"600 K": -555, "900 K": -368}, "undoped_seebeck_coefficient_with_scattering_by_density_of_states_microvolt_per_K": {"600 K": -694, "900 K": -433}, "undoped_seebeck_coefficient_by_axis_microvolt_per_K": {"best conducting": {"600 K": -691, "900 K": -480}, "second": {"600 K": -401, "900 K": -323}, "third": {"600 K": -201, "900 K": -85}}, "undoped_conductivity_over_relaxation_time_1e18_per_ohm_m_s": {"600 K": 0.00019, "900 K": 0.015}, "undoped_conductivity_over_relaxation_time_by_axis_1e18_per_ohm_m_s": {"best conducting": {"600 K": 0.00037, "900 K": 0.025}, "second": {"600 K": 0.00012, "900 K": 0.011}, "third": {"600 K": 9.1e-05, "900 K": 0.0083}}, "undoped_carriers_of_each_sign_per_cm3": {"600 K": 1700000000000000.0, "900 K": 1.5e+17}, "fermi_level_below_the_valence_band_top_eV": {"300 K": [-0.09, -0.03, 0.05, 0.22], "600 K": [-0.24, -0.12, 0.01, 0.2], "900 K": [-0.42, -0.24, -0.06, 0.18]}, "conductivity_mass_in_electron_masses": {"300 K": [1.0, 1.0, 0.98, 0.99], "600 K": [0.98, 0.98, 0.98, 1.0], "900 K": [1.0, 1.0, 1.0, 1.1]}, "seebeck_mass_in_electron_masses": {"300 K": [1.3, 1.3, 1.5, 1.9], "600 K": [1.7, 1.7, 1.7, 2.0], "900 K": [1.8, 1.8, 1.8, 1.9]}, "highest_power_factor_over_relaxation_time_1e10_W_per_m_K2_s": {"300 K": 12, "600 K": 32, "900 K": 53}, "doping_at_that_power_factor_per_cm3": {"300 K": 5e+20, "600 K": 7e+20, "900 K": 9e+20}, "seebeck_coefficient_at_that_power_factor_microvolt_per_K": {"300 K": 87, "600 K": 130, "900 K": 148}, "with_a_coefficient_of_at_least_100_microvolt_per_K": {"highest_power_factor_over_relaxation_time_1e10_W_per_m_K2_s": {"300 K": 11}, "doping_at_that_power_factor_per_cm3": {"300 K": 4e+20}, "seebeck_coefficient_at_that_power_factor_microvolt_per_K": {"300 K": 100}}, "gap_of_these_bands_eV": 1.12}, "structure": {"cell": {"a": 5.877, "b": 5.877, "c": 11.481, "alpha": 101.78, "beta": 102.24, "gamma": 100.62}, "sites": [["Ge", "2i", 0.1279, 0.2457, 0.1247], ["Ge", "2i", 0.2415, 0.6162, 0.6207], ["Ge", "2i", 0.244, 0.8698, 0.3799], ["Ge", "2i", 0.3624, 0.255, 0.8678], ["Se", "2i", 0.2074, 0.6968, 0.1511], ["Se", "2i", 0.2975, 0.8065, 0.8499], ["Se", "2i", 0.3034, 0.2988, 0.3547], ["S", "2i", 0.1889, 0.2113, 0.6501]], "relaxed_in": "r²SCAN+rVV10", "starting_structure": "an ordered model of a disordered alloy, made by putting other elements into a structure from the Materials Project or the Crystallography Open Database and relaxing it with the learned potential PET-OMat"}, "ground_state": {"method": "r²SCAN+rVV10", "program": "dft", "energy_above_hull_meV_per_atom": 31, "magnetic_order": "none"}, "notes_on_the_results": {"notes": ["The undoped crystal's own electrons and holes change the coefficient by 10 μV/K or more up to 10¹⁸ per cm³ at 900 K, and the second set's often at heavier doping and lower temperature too. Those values hang on the gap, and on giving electrons and holes the same relaxation time. r²SCAN usually makes a gap too narrow. HSE06 gives these bands a gap of 1.43 eV.", "The bands have a gap of 1.12 eV, against a gap of 1.13 eV without spin–orbit coupling.", "Within 0.3 eV of their top, the valence bands have maxima at Γ (one valley), at a point near k = (0.32, −0.31, 0) (2 valleys, 0.10 eV lower) and at a point near k = (−0.39, 0.4, 0.47) (2 valleys, 0.27 eV lower). Here k is in the reciprocal axes of the conventional cell. Valleys with a barrier of under 15 meV between them count as one. Where two bands cross, the interpolation can make the crossing look like a valley.", "The sums count the calculated bands' states within 1.2 eV of the band edges, with BoltzTraP2's limit on the Fermi function's argument (fd._FD_XMAX) set to 60. For the second set, our script finds the mean squared velocity at each energy in bins of 0.005 meV, on up to eight randomly shifted k-meshes.", "BoltzTraP2 interpolated the bands from 3,858 k-points that symmetry leaves distinct, and misses further points near the edges by about 1 meV. The crystal's lattice planes lie up to 10.9 Å apart, so each k-point near a band edge was put on a line of 16 across the zone, at right angles to those planes. As a check, the sums were repeated with lines of half as many, and with a Fourier series that is smoother from one line to the next, each time with other random shifts. That changes the given tables of Seebeck coefficients and conductivities by 2% or less, with a coefficient's size taken as at least 86 μV/K and at most 500.", "The undoped values hang on the gap, and the coefficient above all on the assumption that electrons and holes have the same relaxation time. At 600 K they hold only for a perfect crystal, since a real one's defects can outnumber so few carriers. At 300 K so few carriers cross the gap that they aren't given.", "The highest power factor is sought among the dopings of 10¹⁷ to 10²¹ per cm³ that give the coefficient the carriers' own sign, and leave the Fermi level within 0.5 eV of the gap. At 300 K its coefficient is under 100 μV/K in size, so the carriers' own conduction of heat would leave a poor thermoelectric."]}, "run_times": {"this_property": ["r²SCAN single point (16 atoms, 32 k-points): 13 s on 4 vCPUs (AMD EPYC).", "r²SCAN single point (16 atoms, 140 k-points): 18 s on 16 vCPUs (AMD EPYC).", "r²SCAN single point with band energies, 2 runs (16 atoms, 32 k-points): 13 s (bands at 82 k-points) and 20 s (bands at 133 k-points) on 16 vCPUs (AMD EPYC).", "r²SCAN single point with band energies (16 atoms, 32 k-points, bands at 15 k-points): 17 s on 4 vCPUs (AMD EPYC).", "r²SCAN+SOC single point with band energies, 24 runs (16 atoms, 32 k-points): from 54 s (bands at 71 k-points) to 18 min (bands at 172 k-points) on 16 vCPUs, summing to 1.8 h.", "BoltzTraP2, band interpolation and Boltzmann transport, 3 runs (16 atoms, 16 bands): from 29 s (1,930 irreducible k-points) to 93 s (3,858 irreducible k-points) on 4 vCPUs (AMD EPYC), summing to 3.5 min.", "BoltzTraP2, band interpolation and search for valleys (16 atoms, 16 bands, 603 irreducible k-points): 7 s on 4 vCPUs (AMD EPYC).", "Together these used 29 vCPU-hours."]}}